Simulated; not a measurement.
{"formula": "Nb5GaAs2", "space_group": "I4/mcm", "property": "relaxed structure and formation energy", "method": {"name": "r²SCAN", "program": "dft", "known_error": "On compounds other than oxides and halides in our tests, it missed measured formation enthalpies by 0.06 eV per atom and volumes by 1.6% on average. Its competing phases and elements may have used any of our builds. Put on one zero, their energies agreed within 0.13 meV per atom in nine of ten, but about one magnetic run in fifty ended in another state."}, "notes": ["A learned potential took the relaxation's first steps, and DFT finished it. No distortion of lower symmetry was looked for, except any that an order of spins or orbitals brings, so the crystal may be unstable against one.", "The hull is built from a list of measured and predicted phases of these elements, in the same method. Most of those were relaxed by a learned potential and then loosely by DFT, which in a few left the potential's cell as it was.", "In our tests the cohesive energies of 22 transition metals missed by 0.4 eV per atom on average, and a compound carries its elements' errors in proportion.", "The states at the Fermi level are averaged over about 0.1 eV.", "A label such as Nb1 counts that element's sites, in the structure's order.", "Our list of phases has no other structure of this formula, so none was compared."], "values": {"formation_energy_eV_per_atom": -0.61, "energy_above_hull_meV_per_atom": 0, "cohesive_energy_eV_per_atom": 5.7, "band_gap_eV": 0.0, "states_at_fermi_level_per_eV_per_atom": 0.45, "unenhanced_sommerfeld_coefficient_mJ_per_K2_per_mol_of_atoms": 1.06, "density_g_per_cm3": 8.58, "volume_Å3_per_atom": 16.55, "magnetic_order": "none", "dimensions_of_bonding": 3, "is_polar": false, "nearest_neighbours_Å": {"Ga–Ga": 2.57, "Nb–Nb": 2.57, "Nb–As": 2.68}, "neighbours": {"Nb1": "10 Nb (2 at 2.57 and 8 at 3.18 Å) and 4 As at 2.71 Å [NbAs₄ tetrahedron, angles 103 to 123°]", "Nb2": "4 As (1 at 2.68, 1 at 2.70 and 2 at 2.95 Å), 2 Ga at 2.72 Å and 9 Nb at 2.87 to 3.39 Å", "Ga": "2 Ga at 2.57 Å and 8 Nb at 2.72 Å", "As": "10 Nb at 2.68 to 2.95 Å"}, "lowest_mixture_of_other_formulas": [{"formula": "Nb5Ga2As", "space_group": "I4/mcm", "share_of_atoms": 0.5, "formation_energy_eV_per_atom": -0.536, "structure_is_by_analogy": true}, {"formula": "Nb2As", "space_group": "Pnnm", "share_of_atoms": 0.375, "formation_energy_eV_per_atom": -0.64, "structure_is_by_analogy": true}, {"formula": "NbAs", "space_group": "I4_1md", "share_of_atoms": 0.125, "formation_energy_eV_per_atom": -0.792, "structure_is_from": "the Materials Project"}], "energy_above_that_mixture_meV_per_atom": -3}, "structure": {"cell": {"a": 10.142, "c": 5.149}, "sites": [["Nb", "4b", 0, 0.5, 0.25], ["Nb", "16k", 0.0759, 0.2236, 0], ["Ga", "4a", 0, 0, 0.25], ["As", "8h", 0.166, 0.666, 0]], "relaxed_in": "r²SCAN", "before_relaxation": {"source": "a guess, made by putting other elements into another crystal's structure, and relaxing or resizing it with learned potentials", "space_group": "I4/mcm", "cell": {"a": 10.161, "c": 5.125}, "sites": [["Nb", "4b", 0, 0.5, 0.25], ["Nb", "16k", 0.077, 0.2228, 0], ["Ga", "4a", 0, 0, 0.25], ["As", "8h", 0.1652, 0.6652, 0]]}}, "notes_on_the_results": {"notes": ["Through its 4 As, Nb1 shares edges with 10 Nb, and corners with 16 Nb (Nb–As–Nb 117 to 138°). Through its 4 As, Nb2 shares a face with 1 Nb, edges with 8 Nb, and corners with 17 Nb (Nb–As–Nb 78 to 174°). That count leaves out Ga.", "The formation energy is relative to bcc Nb, α-Ga and black As (not its usual form).", "The relaxed crystal is itself among the listed phases, one built by analogy with a form of Nb₅GaSn₂.", "No lower state came from starting with parallel spins."]}, "run_times": {"relaxation_and_ground_state": ["The learned potential PET-MAD, first guess at the structure, which DFT may not use (16 atoms): 12 s on 4 vCPUs (AMD EPYC).", "r²SCAN single point, 5 runs (16 atoms): from 13 s (45 k-points, spin-polarised) to 25 s (160 k-points, spin-polarised, light settings) on 4 vCPUs (AMD EPYC), summing to 91 s.", "r²SCAN relaxation (16 atoms, 160 k-points, 5 steps): 10 s on 16 vCPUs (AMD EPYC).", "r²SCAN single point with band energies (16 atoms, 160 k-points, bands at 129 k-points): 16 s on 16 vCPUs (AMD EPYC).", "Together these used 14 vCPU-minutes."]}}